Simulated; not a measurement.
{"formula": "KNaTe", "space_group": "Pnma", "property": "point defect", "of": {"defect": "interstitial Na"}, "method": {"name": "r²SCAN+rVV10 supercell at one k-point, searched from several starting structures in PBEsol, corrected for its size, and set against HSE06's band edges", "program": "VASP 6.6.1, with our DFT code for the band edges and the permittivity, and pydefect 0.10.1 for the correction", "known_error": "This sort of defect wasn't checked systematically, but donors' levels deeper than 0.1 eV were 0.4 eV from measured ones on average, and anion vacancies' 0.6 eV; formation energies were 0.5 eV off for Schottky and Frenkel pairs, nearly all in halides, and a like calculation of neutral oxygen vacancies was 0.8 eV off."}, "notes": ["Only a few of its possible places were calculated, so a lower one may have been missed. Only the nearest neighbours are listed, so longer bonds may be left out. HSE06 often makes so wide a gap too narrow, by a few tenths of an eV or, in the widest, by over 2 eV, so levels may lie further from one edge or both than is given, and one just inside the true gap may be missed. The edges' error also passes into the formation energies of charged states, and of those with a shallow or localised carrier.", "The remaining notes are on the crystal's structure and ground state.", "The gap in r²SCAN+rVV10 is typically 20 to 30% too narrow, by our tests.", "With spin–orbit coupling a gap in r²SCAN+rVV10 is usually too narrow, so it needn't be nearer the real one than the gap without."], "values": {"host_band_gap_eV": 2.89, "stable_charges": [1, 0], "transition_levels": [{"charges": "+1/0", "above_valence_band_eV": 2.84, "below_conduction_band_eV": 0.06, "kind": "shallow donor"}], "formation_energy_with_fermi_level_at_valence_band_top_eV": {"+1": -1.33, "0": 1.51}, "formation_energy_with_fermi_level_in_mid_gap_eV": 0.12, "growth_for_these_energies": {"favours_the_defect": "most", "chemical_potentials_from_elements_at_0_K_eV": {"Na": 0.0}, "in_equilibrium_with": ["elemental Na"]}, "opposite_growth": {"chemical_potentials_from_elements_at_0_K_eV": {"Na": -1.59}, "in_equilibrium_with": ["solid K₂Te₂ (structure by analogy)"], "adds_to_formation_energy_eV": 1.59}}, "structure": {"cell": {"a": 8.491, "b": 5.106, "c": 9.186}, "sites": [["K", "4c", 0.0113, 0.25, 0.1892], ["Na", "4c", 0.1473, 0.25, 0.5747], ["Te", "4c", 0.2767, 0.25, 0.8952]], "relaxed_in": "r²SCAN+rVV10", "starting_structure": "a measured one from the Crystallography Open Database"}, "ground_state": {"method": "r²SCAN+rVV10", "program": "our DFT code", "energy_above_hull_meV_per_atom": 0, "magnetic_order": "none"}, "notes_on_the_results": {"notes": ["Charges from +1 to −1 were calculated, in a supercell of 48 atoms whose images lie 12.5 Å apart. There, at one k-point, VASP relaxed five defect structures with PBEsol, and then, with r²SCAN+rVV10, the best at each charge that the defect held. A relaxation stops, often at its first step in the second functional, once it is predicted to gain under 4 meV more in the first or 8 meV in the second, and that gain is counted. One that runs out of steps may have up to 50 meV left. The size correction (after Kumagai and Oba) uses a static permittivity of 7.4 to 8.1 by axis.", "Aligned by the mean electrostatic potential, HSE06's valence-band top lies 0.27 eV below r²SCAN+rVV10's, and its conduction-band bottom 0.04 eV below r²SCAN+rVV10's, whose gap is 2.66 eV with the supercell's settings. These values leave out spin–orbit coupling, which narrows the ground state's gap by 0.20 eV. Unless it is said below, a deep level stays put while those edges move, so its depth changes by that edge's shift.", "The level (+1/0) is shallow: no deeper state of its electron was found by a search that began in PBEsol, and a hydrogen-like model with a calculated band mass of 0.24 free-electron masses binds it by roughly 0.055 eV.", "At a charge of +1, it has 1 Na at 2.78 Å, 4 Te at 2.99 to 3.27 Å and 3 K at 3.06 to 3.19 Å.", "With the Fermi level less than 1.33 eV above the valence-band top its energy is below zero, so it would form until it had pushed the Fermi level back.", "The remaining notes are on the crystal's structure and ground state.", "An estimate puts this formula's other structure higher. It rests on a stored DFT result in our DFT code's r²SCAN, shifted by a fit to the scale of our DFT code's r²SCAN+rVV10. Only the shift depends on a structure that a learned potential relaxed."]}, "run_times": {"this_property": ["Our DFT code, r²SCAN single point, 2 runs (12 atoms): 6 s (24 k-points) and 15 s (90 k-points) on 4 vCPUs (Intel Xeon).", "Our DFT code, r²SCAN single point with band energies (12 atoms, 24 k-points, bands at 54 k-points): 7 s on 16 vCPUs (Intel Xeon).", "Our DFT code, r²SCAN single point with band energies, 2 runs (12 atoms, bands at 4 k-points): 9 s (24 k-points) and 12 s (54 k-points) on 4 vCPUs (Intel Xeon).", "Our DFT code, HSE06 single point (12 atoms, 45 k-points): 58 s on 16 vCPUs (Intel Xeon).", "Our DFT code, r²SCAN DFPT Γ-point phonons, permittivity and Born charges with their ground state (12 atoms, 54 k-points, 360-point k-mesh for the field's response in a reduced basis): 7.0 min on 16 vCPUs (Intel Xeon).", "pydefect, finite-size charge corrections, 5 runs: 2 s each on 4 vCPUs (AMD EPYC), summing to 10 s.", "Its runs, timed or not, include those on the perfect crystal, and any on an element, but not those behind its hull of competing phases."]}}